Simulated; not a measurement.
{"formula": "Sr3Ga3Ge2SbO14", "space_group": "P321", "property": "vacancy", "of": {"defect": "Ge vacancy", "charge": 0}, "method": {"name": "r²SCAN supercell, relaxed in a fixed cell", "program": "dft", "known_error": "In 25 pure metals the vacancy's energy was 0.3 eV from the measured one on average and up to 1.1 eV off, and five vacancies other than O's in compounds with a gap were 0.2 to 1.1 eV too low; no alloy or metallic compound was checked, and of magnetic compounds only two oxides, whose O vacancies were 0.3 and 0.9 eV too high."}, "notes": ["It is in a supercell of 138 atoms that repeats every 10.3 Å.", "In the compound the chemical potential of Ge is at most its element's, and wherever it is lower, the vacancy costs less by as much.", "Only the neutral defect was calculated, though in a crystal with a gap a charged one may cost less.", "The values leave out spin–orbit coupling.", "The remaining notes are on the crystal's structure and ground state.", "The gap in r²SCAN is typically 20 to 30% too narrow, by our tests."], "caution": "Some of these results are doubtful; see the notes after them.", "structure": {"cell": {"a": 8.38, "c": 5.13}, "sites": [["Sr", "3e", 0.4284, 0, 0], ["Ga", "3f", 0.7548, 0, 0.5], ["Ge", "2d", "1/3", "2/3", 0.4715], ["Sb", "1a", 0, 0, 0], ["O", "2d", "1/3", "2/3", 0.8059], ["O", "6g", 0.0897, 0.2187, 0.769], ["O", "6g", 0.16, 0.6974, 0.3239]], "relaxed_in": "r²SCAN", "starting_structure": "a calculated one from the Materials Cloud three-dimensional crystals database, as copied in the data set Massive Atomic Diversity"}, "values": {"formation_energy_with_its_atom_put_in_its_element_eV": 9.11, "element_as": "Ge (space group Fd-3m)", "change_of_net_moment_muB": 0.0}, "ground_state": {"method": "r²SCAN", "program": "dft", "energy_above_hull_meV_per_atom": 0, "magnetic_order": "none"}, "notes_on_the_results": {"notes": ["With no atom moved, it would take 14.53 eV in a run without spin, and perhaps far less with spin.", "Relaxing moves the nearest atoms: 4 O by between 0.76 Å inwards and 0.18 Å outwards. That counts only the distance from the site, and the whole move is up to 1.75 Å. The distances that shorten by 0.4 Å or more, to under 3.6 Å, are 1 O–Sr from 2.92 to 2.43 Å, 2 O–O from 2.94 to 1.45 Å, 1 O–Sr from 4.83 to 3.13 Å, 2 Ga–O from 3.59 to 2.84 Å, 1 O–O from 2.77 to 2.29 Å and 1 O–O from 3.77 to 3.17 Å.", "The crystal's gap in r²SCAN is 3.92 eV, and the vacancy leaves 6.0 electrons in it, about 1.1 eV above the valence band. Further filled levels lie up to about 0.2 eV above the valence band.", "A learned potential (PET-OMat) gave DFT its first guess. It also pushed the atoms around this vacancy to look for other minima, and the lowest that it reached in that way led DFT to a higher form. Five further starting structures for DFT had a new bond or two between the vacancy's anions, or one anion moved into the empty site. One of the first kind gave the lowest form. Also relaxed: the same site from a pushed guess, 0.35 eV higher (its largest move is O's 1.76 Å, its shortest new contact is O–O at 1.41 Å and its highest filled level lies about 1.7 eV above the valence band); the same site from a starting structure with an anion in the empty site, 0.72 eV higher (its largest move is O's 2.23 Å, its shortest new contact is O–O at 1.42 Å and its highest filled level lies about 1.9 eV above the valence band); the same site from the undistorted crystal, 1.47 eV higher (its largest move is O's 2.33 Å, its shortest new contact is O–O at 1.75 Å and its highest filled level lies about 1.1 eV above the valence band); the same site from a starting structure with bonded anions, 1.65 eV higher."]}, "run_times": {"this_property": ["The learned potential PET-OMat, relaxations of a supercell with a vacancy (137 atoms, 1 defect position): 1.8 min on 16 vCPUs (Intel Xeon).", "r²SCAN relaxation in a fixed cell, 8 runs (2×2×2 k-mesh): from 94 s (138 atoms, 6 steps) to 6.8 min (137 atoms, 15 steps) on 16 vCPUs, summing to 25 min.", "r²SCAN single point, 16 runs (137 atoms): from 27 s (2×2×2 k-mesh) to 3.0 min (2×2×2 k-mesh, spin-polarised) on 16 vCPUs, summing to 25 min.", "r²SCAN single point, 2 runs (23 atoms): 9 s (48 k-points) and 11 s (72 k-points) on 4 vCPUs (AMD EPYC).", "Together these used 14 vCPU-hours.", "Its runs, timed or not, include those on the perfect crystal, but not any shared ones behind its element's energy."]}}